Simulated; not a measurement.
{"formula": "NdMn4Al8", "space_group": "I4/mmm", "property": "magnetic ground state among collinear orders", "method": {"name": "r²SCAN", "program": "our DFT code", "known_error": "On metals of V to Ni other than oxides and halides in our tests, it told rightly whether a magnet has a net moment or is an antiferromagnet in 82 of 96, made strong magnets' net moments 14% too large on average, and gave moments to 13 of 22 that have no magnetic order. Its competing phases and elements may have used one too. Put on one zero, their energies agreed within 0.13 meV per atom in nine of ten, but about one magnetic run in fifty ended in another state."}, "notes": ["The moments are spins alone, and a site's is that within a sphere whose radius is about 0.4 of its atom's shortest bond.", "Nd is calculated as trivalent, with its 4f electrons held in the core, so their moment and levels are left out. Its PAW file is pslibrary's, regenerated with an added f projector that was set by agreement with VASP.", "r²SCAN can give a metal moments that are too large, or that the real one lacks, and can choose the wrong order."], "caution": "Some of these results are doubtful; see the notes after them.", "values": {"magnetic_order_without_4f_moments": "antiferromagnetic", "kind_of_order_is_decided_in_this_method": true, "net_moment_without_4f_moments_μB_per_formula_unit": 0.0, "site_moments_without_4f_moments_μB": {"Mn": [2.86, -2.86]}, "list_of_orders": [{"order": "parallel spins", "energy_meV_per_magnetic_atom": 0}, {"order": "the ground state's order (spins opposed in all of the Mn–Mn pairs at 2.61 Å and all at 4.46 Å)", "energy_meV_per_magnetic_atom": 9.9}, {"order": "spins opposed in half of the Mn–Mn pairs at 2.61 Å and half at 4.46 Å", "energy_meV_per_magnetic_atom": 10.5}, {"order": "spins opposed in none of the Mn–Mn pairs at 2.61 Å and 1/4 at 4.46 Å", "energy_meV_per_magnetic_atom": 33}]}, "structure": {"cell": {"a": 8.976, "c": 5.118}, "sites": [["Nd", "2a", 0, 0, 0], ["Mn", "8f", 0.25, 0.25, 0.25], ["Al", "8i", 0.3444, 0, 0], ["Al", "8j", 0.2762, 0.5, 0]], "relaxed_in": "r²SCAN", "starting_structure": "a calculated one from the Materials Project"}, "ground_state": {"method": "r²SCAN", "program": "our DFT code", "energy_above_hull_meV_per_atom": 9}, "notes_on_the_results": {"notes": ["By their coarse meshes of k-points, the list's energies can be several meV off.", "Spins are opposed in all of the Mn–Mn pairs at 2.56 Å. The spins form alternating (111) layers, 2.0 Å apart.", "This is the lowest state found from 11 collinear starts. The list's distances and energies, per Mn, are from rougher runs with fewer k-points, on the structure relaxed from parallel spins. With the two compared states relaxed and with the full k-points, this state lies 7.5 meV per Mn below parallel spins. The list leaves out further states, from +46 up.", "By our own fit to the orders' energies, the couplings compete. So a non-collinear order, which this search leaves out, may be lower.", "This order ends lower than in the list, after a relaxation that strains the crystal by up to 2.0% and shifts atoms by up to 0.04 Å."]}}